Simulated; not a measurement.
{"material": "amorphous SiO₂/largely crystalline HfO₂ with an oxide layer of 75% Ti and 25% Ta", "family": "dipole layers between amorphous silica and largely crystalline hafnia", "design": {"dopant": "Ti", "codopant": "Ta", "share": 25}, "added_cations_1e14_per_cm2": {"Ta": 1.81, "Ti": 5.44}, "method": "Learned potentials made this structure. NEP89 quenched the two films, and PET-MAD relaxed them, and then, with every mass set to 25 u, melted the middle of the stack at 5000 K, held it at 3200 K for 4.5 ps, cooled it to 1400 K in 9 ps and then to 100 K, and relaxed it. r²SCAN at 500 eV (PAW, Γ point, dipole correction) then relaxed it for up to 12 steps, towards 0.12 eV/Å. Atoms tagged 0 stayed where the potentials put them, and those tagged 2 moved as one body. The undoped stacks' and crystalline oxides' values were calculated beforehand in the DFT code, with the same PAW files. A threshold shift is the vacuum step of a blank, which is the same stack with a layer of HfO₂, less this stack's.", "check_against_measurements": "This method missed its check: for six elements, differences between mean shifts were 0.32 V off, where 0.25 was allowed and predicting no change gives 0.44. That supports a large change's direction, and not its size. The other quantities are unchecked. Measured with Ti alone, in other stacks: about +0.25 V for 1 nm of its oxide (Maeng et al., Applied Physics Letters 96, 082905, 2010).", "limits": "There is no silicon channel, gate metal or fixed charge, and the layer was put at the interface by hand. The potentials have no explicit long-range electrostatics. PET-MAD's energies favour large dipoles more than r²SCAN's do, so it probably exaggerates differences between layers. The slab's free faces can set its gap. The melt's height is fixed by an assumed volume for each oxide, which the added thickness mostly repeats.", "note": "This is one small glass. Its step scatters from glass to glass by 0.6 to 1.2 V, depending on the layer, so only the mean of many is a prediction. A state's shares are as the DFT code divides it among the atoms, and another division would give other shares.", "zero_of_the_shifts": "The blank only adds HfO₂ to HfO₂, which should shift nothing, yet its vacuum step lies 0.26 ± 0.05 V from that of the stack with no layer, for an unknown cause. So the zero of these shifts is unsure by about that much, and those from the blank were mostly more negative than the measured ones.", "threshold_shift_of_all_cells_V": {"mean": -0.002, "standard_error": 0.066, "cells": 128, "mean_from_the_stack_with_no_layer": 0.263}, "r2SCAN": {"vacuum_step_hafnia_less_silica_eV": -1.212, "slab_gap_eV": 3.241, "highest_filled_state_shares": {"O": 0.95, "Si": 0.0, "Hf": 0.04, "Ti": 0.01, "Ta": 0.01}, "lowest_empty_state_shares": {"O": 0.19, "Si": 0.0, "Hf": 0.01, "Ti": 0.78, "Ta": 0.02}, "threshold_shift_V": 0.438, "largest_force_left_eV_per_angstrom": 0.069, "dopants": {"Ta": {"effective_coordination_number": 4.9, "oxygen_bond_angstrom": 1.929, "share_of_its_oxygens_on_Si": 0.4, "share_of_its_oxygens_on_Hf": 0.3}, "Ti": {"effective_coordination_number": 4.27, "oxygen_bond_angstrom": 1.86, "share_of_its_oxygens_on_Si": 0.0, "share_of_its_oxygens_on_Hf": 0.62}}, "Si_O_Si_bridges": 43, "oxygens_on_one_Si": 10, "O_O_bonds": 0}, "structure_from_the_learned_potentials": {"cell_angstrom": [10.5, 10.5, 29.0], "elements": "O O O O O O Si O O O O Si O Si O O O O O O Si Si O O O Si O O Si Si O O Si O O O Si Si O O O Si O Si O Si O O O O O Si Si Si O O Si Si O Si O Si O Si O O O Si O O O Si O O O Hf O O O Hf Hf Hf O O O Hf Hf O O O O O O O O O O O Hf O O Hf O Hf O Hf O O Hf Hf O O Hf O O Hf Hf Hf O O O O O Hf Hf Hf O O O O O O Hf O O O Hf Hf O O Hf Hf O O O O O O Ti O O O O O O O O Ta Ti O O O Ti Ta Ti Ti Ti O O", "tags": "1000110101101101010001000110101111010011010010111001100011011011001000101211222212112122121222211111122121122121211221122221211112122112111222121111111111111111111111111", "positions_angstrom": [[7.099, 2.793, 11.469], [0.661, 9.747, 8.162], [6.392, 0.08, 5.897], [7.056, 6.276, 7.787], [0.55, 10.45, 13.302], [6.44, 4.64, 9.699], [3.548, 4.322, 8.409], [4.032, 5.409, 16.758], [1.014, 5.761, 5.539], [1.402, 9.723, 10.774], [2.098, 3.041, 11.698], [2.032, 4.522, 5.838], [5.486, 6.523, 11.26], [6.212, 9.527, 9.846], [0.21, 8.219, 6.044], [8.642, 2.064, 9.436], [8.786, 9.761, 6.887], [3.851, 5.333, 9.599], [6.623, 9.384, 8.311], [3.448, 2.837, 9.056], [7.683, 5.137, 8.718], [6.619, 1.247, 11.816], [4.848, 4.446, 7.439], [6.923, 8.059, 5.962], [3.56, 4.6, 5.186], [10.446, 5.716, 9.422], [4.462, 4.211, 11.801], [0.083, 6.417, 7.95], [1.481, 0.027, 9.39], [8.781, 2.547, 7.911], [1.23, 7.96, 12.761], [1.996, 5.492, 12.364], [0.627, 9.362, 12.151], [9.601, 2.983, 16.315], [0.452, 0.403, 5.784], [9.261, 6.149, 18.199], [10.4, 6.648, 6.34], [6.131, 1.59, 6.464], [0.658, 4.244, 9.672], [7.084, 3.857, 16.865], [1.228, 3.154, 5.389], [0.865, 2.928, 10.646], [7.602, 1.926, 7.024], [0.953, 1.858, 6.35], [0.61, 6.724, 10.48], [5.069, 4.354, 5.833], [8.848, 5.651, 9.742], [6.024, 0.516, 10.482], [3.794, 0.043, 15.758], [2.431, 1.623, 6.959], [10.278, 2.245, 7.404], [0.593, 10.018, 17.87], [8.598, 2.208, 11.052], [3.51, 1.493, 8.152], [5.62, 2.829, 5.512], [5.017, 1.381, 7.618], [1.701, 6.88, 11.648], [5.144, 5.102, 10.595], [8.871, 6.285, 5.854], [2.966, 4.175, 12.504], [0.971, 1.552, 9.767], [7.275, 6.494, 6.195], [8.393, 8.499, 16.734], [4.552, 7.847, 11.295], [2.263, 4.556, 7.45], [8.531, 4.134, 7.779], [7.222, 8.676, 10.796], [10.399, 9.663, 6.716], [6.222, 5.468, 5.44], [3.064, 0.186, 8.961], [3.044, 7.449, 11.041], [7.186, 9.444, 6.776], [5.895, 9.045, 15.416], [4.112, 10.141, 23.802], [0.293, 3.534, 18.905], [5.768, 8.097, 19.59], [9.348, 2.495, 21.8], [7.608, 7.701, 23.756], [7.614, 10.144, 23.804], [5.86, 3.742, 23.384], [6.036, 2.317, 19.603], [7.611, 1.084, 22.279], [5.436, 4.223, 19.102], [7.668, 1.172, 20.16], [4.11, 2.448, 23.751], [2.507, 5.586, 15.466], [4.114, 6.328, 22.278], [9.361, 10.464, 21.99], [0.692, 1.325, 20.265], [4.109, 4.892, 23.81], [7.549, 8.906, 19.555], [2.354, 2.488, 21.799], [0.615, 4.888, 23.814], [9.356, 7.742, 21.799], [5.863, 10.465, 21.987], [5.908, 6.575, 18.068], [0.736, 6.578, 16.276], [4.142, 9.257, 20.042], [9.091, 7.691, 19.684], [4.15, 6.653, 20.118], [3.352, 7.371, 15.198], [5.864, 8.994, 23.376], [5.857, 2.492, 21.796], [2.5, 8.152, 19.723], [7.61, 4.893, 23.814], [9.422, 2.105, 19.604], [5.636, 1.243, 18.014], [0.605, 2.446, 23.755], [9.358, 3.743, 23.389], [4.016, 0.168, 17.8], [5.863, 5.213, 21.994], [2.464, 6.819, 18.252], [7.611, 6.332, 22.284], [7.762, 0.822, 15.654], [6.058, 6.212, 14.944], [2.365, 8.99, 23.377], [0.615, 6.326, 22.282], [0.798, 5.555, 18.286], [3.065, 4.189, 14.113], [2.37, 7.737, 21.792], [7.604, 2.45, 23.757], [4.118, 7.699, 23.75], [9.363, 5.216, 22.002], [2.256, 2.524, 19.669], [4.111, 1.079, 22.277], [1.806, 0.06, 14.839], [10.419, 8.911, 18.828], [0.607, 6.623, 20.119], [1.532, 4.274, 16.751], [0.62, 7.696, 23.748], [4.069, 1.628, 20.085], [2.363, 5.21, 21.992], [9.362, 8.995, 23.382], [2.13, 9.847, 18.504], [3.184, 10.311, 13.363], [0.613, 10.137, 23.807], [7.388, 5.125, 18.394], [5.017, 7.323, 16.249], [9.124, 8.468, 14.352], [2.359, 10.462, 21.988], [0.61, 1.078, 22.281], [2.361, 3.742, 23.384], [7.918, 6.531, 12.749], [5.864, 7.741, 21.792], [7.613, 3.618, 14.194], [9.671, 8.893, 11.64], [0.721, 9.601, 16.295], [5.614, 1.088, 13.075], [7.468, 5.455, 14.216], [8.753, 5.95, 15.374], [2.464, 1.798, 17.821], [2.65, 4.456, 19.246], [7.514, 6.37, 20.158], [4.9, 8.546, 12.718], [7.113, 9.603, 13.459], [4.807, 8.787, 10.022], [4.822, 8.785, 17.748], [4.899, 10.014, 13.939], [4.076, 5.408, 18.649], [1.386, 1.874, 15.307], [9.978, 2.866, 11.529], [7.933, 3.511, 19.414], [9.621, 7.438, 15.85], [8.096, 8.365, 12.434], [0.82, 2.572, 16.836], [7.929, 2.724, 15.746], [7.739, 9.561, 15.349], [8.234, 0.788, 11.809], [10.3, 0.968, 17.936]]}, "structure_after_r2SCAN": {"cell_angstrom": [10.5, 10.5, 29.0], "elements": "O O O O O O Si O O O O Si O Si O O O O O O Si Si O O O Si O O Si Si O O Si O O O Si Si O O O Si O Si O Si O O O O O Si Si Si O O Si Si O Si O Si O Si O O O Si O O O Si O O O Hf O O O Hf Hf Hf O O O Hf Hf O O O O O O O O O O O Hf O O Hf O Hf O Hf O O Hf Hf O O Hf O O Hf Hf Hf O O O O O Hf Hf Hf O O O O O O Hf O O O Hf Hf O O Hf Hf O O O O O O Ti O O O O O O O O Ta Ti O O O Ti Ta Ti Ti Ti O O", "tags": "1000110101101101010001000110101111010011010010111001100011011011001000101211222212112122121222211111122121122121211221122221211112122112111222121111111111111111111111111", "positions_angstrom": [[7.054, 2.705, 11.47], [0.661, 9.747, 8.162], [6.392, 0.08, 5.897], [7.056, 6.276, 7.787], [0.704, 10.327, 13.225], [6.463, 4.533, 9.646], [3.548, 4.322, 8.409], [4.322, 4.943, 16.584], [1.014, 5.761, 5.539], [1.514, 9.59, 10.723], [2.074, 3.004, 11.584], [2.032, 4.522, 5.838], [5.601, 6.377, 11.229], [6.218, 9.44, 9.852], [0.21, 8.219, 6.044], [8.625, 2.052, 9.428], [8.786, 9.761, 6.887], [3.872, 5.324, 9.597], [6.623, 9.384, 8.311], [3.448, 2.837, 9.056], [7.683, 5.137, 8.718], [6.649, 1.141, 11.844], [4.848, 4.446, 7.439], [6.923, 8.059, 5.962], [3.56, 4.6, 5.186], [10.456, 5.664, 9.403], [4.484, 4.075, 11.718], [0.083, 6.417, 7.95], [1.496, -0.024, 9.388], [8.781, 2.547, 7.911], [1.229, 7.845, 12.763], [2.096, 5.379, 12.557], [0.686, 9.247, 12.067], [9.896, 2.564, 16.254], [0.452, 0.403, 5.784], [9.495, 5.55, 18.104], [10.4, 6.648, 6.34], [6.131, 1.59, 6.464], [0.594, 4.149, 9.571], [7.357, 3.515, 16.576], [1.228, 3.154, 5.389], [0.809, 2.873, 10.588], [7.602, 1.926, 7.024], [0.953, 1.858, 6.35], [0.734, 6.527, 10.524], [5.069, 4.354, 5.833], [8.856, 5.666, 9.732], [6.007, 0.4, 10.539], [4.002, -0.428, 15.698], [2.431, 1.623, 6.959], [10.278, 2.245, 7.404], [0.803, 9.434, 17.687], [8.572, 2.176, 11.044], [3.51, 1.493, 8.152], [5.62, 2.829, 5.512], [5.017, 1.381, 7.618], [1.78, 6.72, 11.732], [5.179, 4.992, 10.555], [8.871, 6.285, 5.854], [3.016, 3.996, 12.456], [0.918, 1.462, 9.78], [7.275, 6.494, 6.195], [8.708, 8.061, 16.543], [4.667, 7.695, 11.336], [2.263, 4.556, 7.45], [8.531, 4.134, 7.779], [7.287, 8.578, 10.716], [10.399, 9.663, 6.716], [6.222, 5.468, 5.44], [3.064, 0.186, 8.961], [3.146, 7.296, 11.201], [7.186, 9.444, 6.776], [6.159, 8.663, 15.333], [4.359, 9.564, 23.645], [0.583, 2.965, 18.773], [6.015, 7.543, 19.436], [9.596, 1.917, 21.644], [7.856, 7.123, 23.6], [7.862, 9.566, 23.648], [6.107, 3.164, 23.228], [6.307, 1.762, 19.445], [7.858, 0.506, 22.123], [5.711, 3.663, 18.91], [7.927, 0.603, 20.012], [4.357, 1.871, 23.595], [2.723, 5.2, 15.374], [4.362, 5.751, 22.122], [9.609, 9.887, 21.834], [0.934, 0.752, 20.107], [4.356, 4.314, 23.653], [7.8, 8.328, 19.402], [2.602, 1.91, 21.643], [0.862, 4.31, 23.658], [9.604, 7.164, 21.642], [6.111, 9.888, 21.831], [6.173, 6.054, 17.919], [0.981, 6.137, 16.18], [4.356, 8.749, 19.83], [9.331, 7.108, 19.541], [4.39, 6.115, 19.953], [3.646, 6.935, 15.06], [6.111, 8.416, 23.22], [6.104, 1.914, 21.64], [2.731, 7.555, 19.558], [7.857, 4.315, 23.657], [9.671, 1.503, 19.414], [5.92, 0.683, 17.88], [0.852, 1.868, 23.598], [9.606, 3.165, 23.232], [4.26, -0.366, 17.856], [6.11, 4.635, 21.838], [2.713, 6.257, 18.071], [7.859, 5.754, 22.128], [8.001, 0.506, 15.547], [6.507, 5.857, 14.857], [2.612, 8.413, 23.22], [0.862, 5.748, 22.125], [1.019, 5.018, 18.122], [3.194, 3.779, 14.03], [2.618, 7.16, 21.636], [7.851, 1.872, 23.6], [4.366, 7.121, 23.593], [9.61, 4.638, 21.845], [2.488, 2.003, 19.546], [4.358, 0.502, 22.12], [2.031, -0.41, 14.697], [10.608, 8.339, 18.638], [0.885, 6.087, 19.961], [1.829, 3.793, 16.64], [0.867, 7.119, 23.592], [4.308, 1.02, 19.898], [2.61, 4.632, 21.835], [9.61, 8.417, 23.225], [2.333, 9.23, 18.292], [3.404, 9.992, 13.257], [0.86, 9.56, 23.651], [7.627, 4.582, 18.238], [5.32, 6.873, 16.095], [9.308, 8.293, 14.154], [2.607, 9.884, 21.832], [0.858, 0.5, 22.125], [2.608, 3.164, 23.228], [8.138, 6.348, 12.545], [6.111, 7.163, 21.636], [8.124, 3.328, 13.973], [9.741, 8.835, 11.496], [0.888, 9.006, 16.091], [5.745, 0.932, 13.169], [7.888, 5.173, 13.994], [9.251, 5.72, 14.993], [2.709, 1.246, 17.732], [2.947, 3.906, 19.104], [7.748, 5.8, 20.018], [5.157, 8.306, 12.747], [7.272, 9.445, 13.397], [4.838, 8.651, 10.053], [5.118, 8.273, 17.614], [5.108, 9.782, 13.971], [4.346, 4.864, 18.455], [1.692, 1.382, 15.239], [9.946, 2.864, 11.504], [8.184, 2.895, 19.144], [10.017, 7.246, 15.599], [8.207, 8.199, 12.316], [1.111, 2.092, 16.742], [8.272, 2.396, 15.523], [7.959, 9.244, 15.242], [8.273, 0.734, 11.775], [10.549, 0.397, 17.752]]}, "run_times": ["melt and quench of 2 cells with the learned potential PET-MAD, 64 runs (169 atoms): 2,321 to 8,262 s each on 4 vCPUs (AMD EPYC, Intel Xeon).", "r²SCAN relaxation, 128 runs (169 atoms): 108 to 1,834 s each on 16 vCPUs (AMD EPYC, Intel Xeon).", "HSE06 single point, 4 runs (169 atoms): 456 to 996 s each on 16 vCPUs (AMD EPYC, Intel Xeon)."]}